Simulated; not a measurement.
{"formula": "SrAu5In2", "space_group": "Immm", "property": "electric field gradients and quadrupole couplings", "method": {"name": "r²SCAN", "program": "dft", "known_error": "These runs use's own PAW data, which differ from the ground state's."}, "notes": ["The gradients are for atoms at rest. Vzz is the tensor's principal value of largest size. A coupling is the size of eQVzz/h, for the isotope's tabulated quadrupole moment Q (Stone, IAEA, INDC(NDS)-0833, 2021). A site's number counts its element's sites in the structure's order.", "Spin–orbit coupling is left out, which can move the gradients at and beside Au and In. In our tests it moved some heavy elements' by next to nothing, and Bi's in Bi₂Se₃ by over half."], "caution": "Some of these results are doubtful; see the notes after them.", "structure": {"cell": {"a": 4.272, "b": 7.073, "c": 11.992}, "sites": [["Sr", "2a", 0, 0, 0], ["Au", "2d", 0.5, 0, 0.5], ["Au", "8l", 0, 0.2014, 0.3798], ["In", "4j", 0.5, 0, 0.2606]], "relaxed_in": "r²SCAN", "starting_structure": "a calculated one from the Alexandria database"}, "values": {"sites": {"Sr": {"Vzz_1e21_V_per_m2": 5.03, "asymmetry": 0.27, "isotope": "87Sr", "quadrupole_coupling_size_MHz": 37.1, "highest_NQR_line_MHz": 6.14}, "Au1": {"Vzz_1e21_V_per_m2": 12.2, "asymmetry": 0.11, "Vzz_axis": "along b", "isotope": "197Au", "quadrupole_coupling_size_MHz": 161, "highest_NQR_line_MHz": 80.7}, "Au2": {"Vzz_1e21_V_per_m2": -10.9, "asymmetry": 0.46, "Vzz_axis": "at 13° to its shortest bond (to In)", "isotope": "197Au", "quadrupole_coupling_size_MHz": 144, "highest_NQR_line_MHz": 74.4}, "In": {"Vzz_1e21_V_per_m2": 11.2, "asymmetry": 0.78, "isotope": "115In", "quadrupole_coupling_size_MHz": 210, "highest_NQR_line_MHz": 33.2}}}, "ground_state": {"method": "r²SCAN", "program": "dft", "energy_above_hull_meV_per_atom": 47, "magnetic_order": "none"}, "notes_on_the_results": {"notes": ["By Löwdin's projections in the DFT code, Au1's d orbitals hold 9.73 electrons, and dxy + dx²−y² − (dxz + dyz)/2 − dz² is −0.03, with z along the axis of Vzz; Au2's d orbitals hold 9.71 electrons, and dxy + dx²−y² − (dxz + dyz)/2 − dz² is +0.02, with z along the axis of Vzz. These counts move charge from anions to cations, so they compare only between sites with like neighbours, and to about 0.03 electron. A positive imbalance makes Vzz more positive, but uneven p orbitals, which aren't counted, often outweigh it.", "The gradient at Au1 and Au2 is less sure than the known error says. Those of linear gold(I) were 11 to 38% too small, and those of square-planar gold(III) up to 1.9 mm/s off, most of all where the measured one is near zero.", "At Sr and In, a coarser mesh of k-points may change the gradient by up to a quarter, or by 0.04 × 10²¹ V/m² where it is small."]}, "run_times": {"this_property": ["r²SCAN single point with electric field gradients (8 atoms, 2,304 k-points): 85 s on 4 vCPUs (Intel Xeon).", "r²SCAN single point with electric field gradients on a coarser k-mesh as a check (8 atoms, 1,080 k-points): 94 s on 4 vCPUs (Intel Xeon).", "r²SCAN single point (8 atoms, 480 k-points): 33 s on 4 vCPUs (AMD EPYC).", "Together these used 14 vCPU-minutes."]}}